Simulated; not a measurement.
{"formula": "Mn2In2O7", "space_group": "Fd-3m", "property": "electronic permittivity and Born charges", "method": {"name": "HSE06 perturbation theory, with the ions held, on the structure from r²SCAN+U (U = 1.7 eV on Mn), in its magnetic order", "program": "dft", "known_error": "In our tests of HSE06 on 15 magnetic insulators, beside four in which it gave no value or didn't finish, the electronic permittivity was typically 6% from the measured one, and no crystal's mean error was much over 10%, except in two compounds of Eu, whose values were 20 and 51% too high."}, "notes": ["The indices and the reflectance, at normal incidence, hold well below the gap and above the vibrations, and the polarisability is by Clausius and Mossotti's relation.", "Tensors have x along a and y in the plane of a and b, and a Born tensor is that of the atom at its site's listed position, with a row for each direction of the field. An element's sites are numbered in the structure's order.", "The structure's stability wasn't tested in HSE06.", "The remaining notes are on the crystal's structure and ground state.", "In our tests on oxides, the gap in r²SCAN with a U missed measured ones by 0.5 eV on average, and was about as often too wide as too narrow.", "r²SCAN+U can choose the wrong magnetic order, or give one to a crystal that really has none."], "structure": {"origin_choice": 2, "cell": {"a": 9.734}, "sites": [["Mn", "16c", 0, 0, 0], ["In", "16d", 0.5, 0.5, 0.5], ["O", "8b", 0.375, 0.375, 0.375], ["O", "48f", 0.3309, 0.125, 0.125]], "relaxed_in": "r²SCAN+U (U = 1.7 eV on Mn)", "starting_structure": "a calculated one from the Materials Project"}, "values": {"electronic_permittivity": 6.44, "refractive_index": 2.54, "principal_refractive_indices": [2.538, 2.538, 2.538], "birefringence": 0.0, "reflectance_below_the_gap": 0.189, "electronic_polarisability_Å3_per_formula_unit": 17.7, "electronic_permittivity_tensor": [[6.44, 0, 0], [0, 6.44, 0], [0, 0, 6.44]], "born_charges_e": [{"site": "Mn", "mean": 4.84, "tensor": [[4.84, -0.29, -0.29], [-0.29, 4.84, -0.29], [-0.29, -0.29, 4.84]]}, {"site": "In", "mean": 3.67, "tensor": [[3.67, -0.16, -0.16], [-0.16, 3.67, -0.16], [-0.16, -0.16, 3.67]]}, {"site": "O1", "mean": -2.24}, {"site": "O2", "mean": -2.46, "tensor": [[-1.73, 0, 0], [0, -2.83, 1.45], [0, 1.45, -2.83]]}]}, "ground_state": {"method": "r²SCAN+U", "program": "dft", "energy_above_hull_meV_per_atom": 0, "magnetic_order": "ferromagnetic"}, "notes_on_the_results": {"notes": ["The remaining notes are on the crystal's structure and ground state.", "The gap depends on the magnetic order: on the k-points of the final runs in r²SCAN+U, an order with opposed spins at +12.9 meV per Mn has a gap about 0.4 eV wider than the given order's."]}, "run_times": {"this_property": ["HSE06 single point (22 atoms, 3×3×3 k-mesh, spin-polarised): 18 s on 16 vCPUs (AMD EPYC).", "HSE06 DFPT permittivity and Born charges with their ground state (22 atoms, 3×3×3 k-mesh, 6×6×6 k-mesh for the field's response in a reduced basis, 2×2×2 k-mesh for the exact exchange in that response, spin-polarised): 9.7 min on 32 vCPUs (AMD EPYC).", "Together these used 5.3 vCPU-hours."]}}